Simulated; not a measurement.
{"formula": "MgPSeS2", "space_group": "C2/m", "property": "electric field gradients and quadrupole couplings", "method": {"name": "r²SCAN+rVV10", "program": "dft", "known_error": "In our tests on 74 crystals, 83 quadrupole couplings of various elements lay typically 10% from the measured ones, and within 25% four times in five, though small ones can be far off."}, "notes": ["The gradients are for atoms at rest. Vzz is the tensor's principal value of largest size. A coupling is the size of eQVzz/h, for the isotope's tabulated quadrupole moment Q (Stone, IAEA, INDC(NDS)-0833, 2021).", "The remaining notes are on the crystal's structure and ground state.", "The gap in r²SCAN+rVV10 is typically 20 to 30% too narrow, by our tests."], "values": {"sites": {"Mg": {"Vzz_1e21_V_per_m2": -0.22, "asymmetry": 0.19, "Vzz_axis": "at 47° to its shortest bond (to S)", "isotope": "25Mg", "quadrupole_coupling_size_MHz": 1.08, "highest_NQR_line_MHz": 0.322}, "P": {"Vzz_1e21_V_per_m2": -0.47, "asymmetry": 0.55}, "Se": {"Vzz_1e21_V_per_m2": 46.6, "asymmetry": 0.13}, "S": {"Vzz_1e21_V_per_m2": 18.9, "asymmetry": 0.08, "isotope": "33S", "quadrupole_coupling_size_MHz": 31.6, "highest_NQR_line_MHz": 15.8}}}, "structure": {"cell": {"a": 6.222, "b": 10.607, "c": 6.987, "beta": 106.26}, "sites": [["Mg", "4g", 0, 0.1696, 0], ["P", "4i", 0.4397, 0, 0.836], ["Se", "4i", 0.2545, 0, 0.2606], ["S", "8j", 0.2409, 0.3385, 0.239]], "relaxed_in": "r²SCAN+rVV10", "starting_structure": "a calculated one from the Open Quantum Materials Database"}, "ground_state": {"method": "r²SCAN+rVV10", "program": "dft", "energy_above_hull_meV_per_atom": 5, "magnetic_order": "none"}, "run_times": {"this_property": ["r²SCAN+rVV10 single point with electric field gradients (10 atoms, 180 k-points): 8 s on 16 vCPUs (AMD EPYC)."]}}